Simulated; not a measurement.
{"formula": "AgCu2CoF8", "space_group": "C2", "property": "orbital make-up of the electronic states", "method": {"name": "r²SCAN+U+rVV10 (U = 3 eV on Cu and 2.3 eV on Co), with Löwdin's projections of the states", "program": "our DFT code", "known_error": "In our tests on eleven compounds of Cr to Ni, VASP's U, which acts on other orbitals than our DFT code's, gave the d states 1 to 9 points more of the valence edge, in one made the lowest empty state another band's, and moved the d states' centre up by up to 0.4 eV and the anion's p down by up to 0.6 in the five where those were compared, while another choice of orbitals often changes a share by 10 to 60% of itself."}, "notes": ["Our DFT code projects the states on free atoms' orbitals, made orthogonal by Löwdin's method, and our own script averages over energy, so counts and shares are approximate.", "A shell's centre is the mean energy of the middle 80% of its filled states, over all its element's atoms, and its marks are the means around their 10% and 90% points. Its count includes its share of the bonds, so a formally empty shell has one too.", "What a shell has below the lowest energy that is counted, as in the 2s bands of N, O and F, is left out, so its count can be short.", "Energies are from the valence-band top, and states are counted down to −12 eV. A shell may have gaps between its marks, so its centre is a mean and needn't be a level. Weight in a distant band can pull a mark far out, and the centre too.", "The U lowers the filled states of the shell that it acts on and raises the empty ones, so these figures depend on its size.", "The shares of the highest filled and the lowest empty state are means over any states that are degenerate with them. Those within 0.3 eV can differ, since a flatter band nearby can outweigh that state.", "The rest of the states lies in shells that aren't named, such as most elements' outer s, or in no orbital, as between the atoms. Most metals' empty p shells aren't projected on, so their neighbours' counts and shares take in part of that weight.", "The remaining notes are on the crystal's structure and ground state.", "r²SCAN+U+rVV10 can choose the wrong magnetic order, or give one to a crystal that really has none.", "Where Cu is beyond divalent, the gap and the moments can be false: r²SCAN with a U gave both to LaCuO₃, whose films are paramagnetic metals (Wang et al., arXiv:2504.07369, 2025).", "With a U, an order of the d orbitals can distort a crystal far more than it really does."], "caution": "The crystal's structure or ground state is in some doubt; see the notes after the results.", "structure": {"cell": {"a": 6.953, "b": 11.223, "c": 4.999, "beta": 133.05}, "sites": [["Ag", "2a", 0, 0, 0], ["Cu", "2a", 0, 0.4014, 0], ["Cu", "2b", 0, 0.668, 0.5], ["Co", "2b", 0, 0.2508, 0.5], ["F", "4c", 0.1815, 0.5295, 0.9401], ["F", "4c", 0.2172, 0.1436, 0.4693], ["F", "4c", 0.221, 0.379, 0.5044], ["F", "4c", 0.2455, 0.7778, 0.9562]], "relaxed_in": "r²SCAN+U+rVV10 (U = 3 eV on Cu and 2.3 eV on Co)", "starting_structure": "a calculated one from the Alexandria database"}, "values": {"filled_shells": {"Ag 4d": {"electrons_per_atom": 9.3, "centre_eV": -2.76, "lower_mark_eV": -5.5, "upper_mark_eV": -1.0}, "Cu 3d": {"electrons_per_atom": 9.1, "centre_eV": -3.73, "lower_mark_eV": -6.2, "upper_mark_eV": -1.8}, "Co 3d": {"electrons_per_atom": 7.1, "centre_eV": -2.13, "lower_mark_eV": -5.4, "upper_mark_eV": -0.1}, "F 2p": {"electrons_per_atom": 5.7, "centre_eV": -3.94, "lower_mark_eV": -6.0, "upper_mark_eV": -1.7}}, "shares_within_0.3_eV_of_the_valence_band_top_percent": {"Co 3d": 84, "F 2p": 14, "Ag 4d": 1, "Cu 3d": 1, "the rest": 1}, "shares_within_0.3_eV_of_the_conduction_band_bottom_percent": {"Ag 4d": 57, "F 2p": 36, "Cu 3d": 3, "Co 3d": 1, "the rest": 4}, "shares_of_the_highest_filled_state_percent": {"Co 3d": 77, "F 2p": 18, "Ag 4d": 3, "Cu 3d": 1}, "shares_of_the_lowest_empty_state_percent": {"Ag 4d": 61, "F 2p": 32, "Cu 3d": 2, "the rest": 5}}, "ground_state": {"method": "r²SCAN+U+rVV10", "program": "our DFT code", "energy_above_hull_meV_per_atom": 81, "magnetic_order": "ferrimagnetic"}, "notes_on_the_results": {"notes": ["The remaining notes are on the crystal's structure and ground state.", "The crystal's relaxation began in space group I-4 with 12 atoms in the primitive cell, and didn't keep that symmetry.", "The electrons with a U may settle in several states, and this is the lowest that a search found in this cell.", "The crystal has moments on Ag, which has no U, and in our tests on such compounds so narrow a gap in r²SCAN+U+rVV10 was typically a seventh of HSE06's."]}, "run_times": {"this_property": ["Our DFT code, r²SCAN+U+rVV10 single point with density of states (24 atoms, 108 k-points, 605-point k-mesh for the density of states, spin-polarised): 4.3 min on 16 vCPUs (AMD EPYC)."]}}